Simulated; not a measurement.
{"formula": "RbBeScS3", "space_group": "Cmcm", "property": "spin–orbit splittings at the band edges", "method": {"name": "r²SCAN with spin–orbit coupling", "program": "dft", "known_error": "In our tests on 11 semiconductors with no atom heavier than tellurium, r²SCAN's split-off energies were typically 5% under the measured ones (in Carrier and Wei, arXiv:cond-mat/0403409), while its gaps are usually too narrow, and its spin splittings have had only one test against measurement (Sakano et al., arXiv:1205.3005)."}, "notes": ["The bands, and so the gap, were made self-consistent with spin–orbit coupling, with no atom moved.", "The crystal has an inversion, which with time reversal keeps every level twofold, so no band's spins are split.", "Coordinates of k are in the reciprocal axes of the conventional cell.", "The remaining notes are on the crystal's structure and ground state.", "The gap in r²SCAN is typically 20 to 30% too narrow, by our tests."], "structure": {"cell": {"a": 3.707, "b": 14.675, "c": 9.888}, "sites": [["Rb", "4c", 0, 0.2611, 0.25], ["Be", "4c", 0, 0.5382, 0.25], ["Sc", "4a", 0, 0, 0], ["S", "4c", 0, 0.9511, 0.25], ["S", "8f", 0, 0.388, 0.5698]], "relaxed_in": "r²SCAN", "starting_structure": "a calculated one from the Open Quantum Materials Database"}, "values": {"r²SCAN_gap_without_the_coupling_eV": 2.43, "r²SCAN_gap_with_the_coupling_eV": 2.43, "valence_top_at": "Γ", "conduction_bottom_at": "zone-boundary point k = (0, 1, 0)", "valence_spin_splitting_meV": 0, "valence_spin_splitting_coefficient_α_eV_Å": 0, "conduction_spin_splitting_meV": 0, "conduction_spin_splitting_coefficient_α_eV_Å": 0}, "ground_state": {"method": "r²SCAN", "program": "dft", "energy_above_hull_meV_per_atom": 0, "magnetic_order": "none"}, "notes_on_the_results": {"notes": ["Without the coupling, neither edge is a threefold level that lies clear of the other bands, so no split-off energy is given."]}, "run_times": {"this_property": ["r²SCAN+SOC single point with band energies (12 atoms, 48 k-points, with a search for the band edges over many further k-points): 11 s on 16 vCPUs (Intel Xeon)."]}}